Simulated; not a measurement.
{"formula": "MgSnAs2", "space_group": "I-42d", "property": "Pockels effect", "method": {"name": "r²SCAN perturbation theory for χ⁽²⁾, the Raman tensors and the Born charges, and r²SCAN+rVV10 finite displacements for the vibrations at Γ, in a clamped cell at 0 K and at low optical frequency", "program": "The DFT code, with our own scripts for combining those by Veithen, Gonze and Ghosez's formula", "known_error": "In our tests on three crystals whose gaps in r²SCAN are under 1.5 eV, CdSe's r was 0.9 times the measured one, GaAs's 1.4 times, and CuCl's had the wrong sign."}, "notes": ["r is in Voigt's notation, with x, y and z along a, b and c. Symmetry gives the entries that aren't listed, and all change sign in the inverted crystal.", "Each largest value is over all polarisations of the light and directions of the field. The field's sense, which isn't given, is the one that makes r positive, and its parts' signs follow that.", "A field E changes the refractive index n by −n³rE/2.", "The values leave out spin–orbit coupling."], "caution": "Some of these results are doubtful; see the notes after them.", "structure": {"cell": {"a": 6.074, "c": 11.864}, "sites": [["Mg", "4a", 0, 0, 0], ["Sn", "4b", 0, 0, 0.5], ["As", "8d", 0.2498, 0.25, 0.125]], "relaxed_in": "r²SCAN+rVV10", "starting_structure": "a calculated one from the Materials Project"}, "values": {"largest_r_pm_per_V": 4.33, "largest_n3r_pm_per_V": 130, "largest_n3r_over_the_permittivity_along_the_field_pm_per_V": 10.8, "of_the_largest_r": {"light_polarised": "at θ = 57° from z and φ = 45° from x", "field": "at θ = 50° from z and φ = 45° from x", "electrons_part_pm_per_V": 5.38, "ions_part_pm_per_V": -1.05, "clamped_permittivity_along_the_field": 12.1, "vibrations_that_give_most": [{"frequency_cm-1": 227, "part_pm_per_V": -0.41, "kinetic_energy": "68% on As and 32% on Sn"}, {"frequency_cm-1": 288, "part_pm_per_V": -0.33, "kinetic_energy": "76% on Mg and 24% on As"}, {"frequency_cm-1": 224, "part_pm_per_V": -0.31, "kinetic_energy": "63% on As and 36% on Sn"}]}, "r_pm_per_V": {"r63": -3.92, "r41": -3.66}, "electrons_parts_pm_per_V": {"r63": -4.89, "r41": -4.53}, "ions_parts_pm_per_V": {"r63": 0.97, "r41": 0.88}, "refractive_indices_for_light_polarised": {"across c": 3.069, "along c": 3.188}}, "ground_state": {"method": "r²SCAN+rVV10", "program": "dft", "energy_above_hull_meV_per_atom": 0, "magnetic_order": "none"}, "notes_on_the_results": {"notes": ["The electrons' response keeps r²SCAN's own gap, which is about 1.0 eV on its k-mesh, though a mesh can miss the band edges. The cell is clamped, as above its acoustic resonances, so the part that a piezoelectric strain adds is left out.", "The product n³r is largest for about the same light and field as r.", "The ratio of n³r to the clamped permittivity along the field is largest for about the same light and field as n³r.", "The k-points, the basis and the real-space grids leave an error of up to about 7% of the largest entry of χ⁽²⁾ or of the Raman tensors. That is the program's own bound, whose part from the k-points was 2 to 25 times the true error in our tests.", "The remaining notes are on the crystal's structure and ground state.", "At its size, the gap in r²SCAN+rVV10 is typically 20 to 40% too narrow, by our tests, and can be under half the real one."]}, "run_times": {"this_property": ["r²SCAN DFPT Raman tensors and χ⁽²⁾ with their ground state (8 atoms, 4×4×4 k-mesh, 640-point k-mesh for the field's response in a reduced basis): 29 min on 16 vCPUs (AMD EPYC).", "r²SCAN+rVV10 finite-difference Γ-point phonons with their ground state (8 atoms, 5×5×5 k-mesh): 2.8 min on 16 vCPUs (Intel Xeon).", "r²SCAN DFPT permittivity and Born charges with their ground state (8 atoms, 5×5×5 k-mesh, 10×10×10 k-mesh for the field's response in a reduced basis): 5.4 min on 16 vCPUs (AMD EPYC).", "Together these used 10 vCPU-hours."]}}